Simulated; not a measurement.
{"formula": "CsKSiSe3", "space_group": "C2/m", "property": "effective masses", "method": {"name": "r²SCAN+rVV10 without spin–orbit coupling or phonons, as the bare bands' conductivity masses, averaged over each edge's carriers at 300 K", "program": "The DFT code and BoltzTraP2 26.3.1", "known_error": "We have no test on bands as narrow as its holes', whose masses depend strongly on the functional, and whose real carriers often hop as small polarons, while in our tests the electrons' masses of 12 semiconductors were 8% off HSE06's."}, "notes": ["A carrier's mass is the harmonic mean over directions.", "The distance to the next band is the least at one k-point, among the states within 0.1 eV of the edge.", "Coordinates of k are in the reciprocal axes of the conventional cell.", "The remaining notes are on the crystal's structure and ground state.", "The gap in r²SCAN+rVV10 is typically 20 to 30% too narrow, by our tests."], "structure": {"cell": {"a": 13.843, "b": 7.129, "c": 10.082, "beta": 127.14}, "sites": [["Cs", "4i", 0.1995, 0, 0.8207], ["K", "4i", 0.4168, 0, 0.6369], ["Si", "4i", 0.1226, 0, 0.1876], ["Se", "4g", 0, 0.2423, 0], ["Se", "4i", 0.1201, 0, 0.405], ["Se", "4i", 0.3051, 0, 0.2464]], "relaxed_in": "r²SCAN+rVV10", "starting_structure": "a calculated one from the Open Quantum Materials Database"}, "values": {"electron_mass_mₑ": 0.94, "electron_masses_by_direction_mₑ": {"at 19° from [101]": 0.64, "along b": 0.76, "at 3° from [10−1]": 3.2}, "electron_density_of_states_mass_mₑ": 1.1, "effective_density_of_conduction_states_at_300_K_per_cm3": 3e+19, "conduction_bottom_at": "zone-boundary point k = (1, 0, −0.5)", "distance_to_the_next_conduction_band_eV": 0.91, "hole_mass_mₑ": 3.4, "hole_masses_by_direction_mₑ": {"at 13° from [101]": 2.9, "along b": 3.2, "at 9° from [10−1]": 4.6}, "hole_density_of_states_mass_mₑ": 3.6, "effective_density_of_valence_states_at_300_K_per_cm3": 1.7e+20, "valence_top_at": "Γ", "distance_to_the_next_valence_band_eV": 0.0}, "ground_state": {"method": "r²SCAN+rVV10", "program": "dft", "energy_above_hull_meV_per_atom": 1, "magnetic_order": "none"}, "notes_on_the_results": {"notes": ["The remaining notes are on the crystal's structure and ground state.", "The crystal's relaxation began in space group P-1 with 12 atoms in the primitive cell, and ended within 0.03 Å of the higher symmetry of space group C2/m."]}, "run_times": {"this_property": ["r²SCAN+rVV10 single point with band energies, 5 runs (12 atoms, 36 k-points): from 7 s (bands at 71 k-points) to 36 s (bands at 320 k-points) on 16 vCPUs, summing to 98 s.", "BoltzTraP2, band interpolation and Boltzmann transport (12 atoms, 6 bands, 591 irreducible k-points): 9 s on 4 vCPUs (AMD EPYC).", "Together these used 27 vCPU-minutes."]}}